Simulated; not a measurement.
{"formula": "BaCaMgP2", "space_group": "Cmc2_1", "property": "phonon spectrum", "method": {"name": "harmonic phonons by finite displacements in r²SCAN+rVV10", "program": "Our DFT code for the forces and phonopy 4.13 for the interpolation, with our own scripts for the force constants and sums", "known_error": "In our tests of r²SCAN on insulators without moments, the highest optical frequency at Γ, without any longitudinal shift, was typically 1.3% from the measured one (91 crystals) and the entropy at 298 K 1.2% (62), with nine in ten within about 6 and 4%, but one soft polar mode was 30% too low."}, "notes": ["The force constants are from frozen waves at 6 distinct wavevectors, on a superlattice that is at least 8 Å across.", "The LO–TO splitting is from Born charges and ε∞ found by perturbation theory in our DFT code with r²SCAN.", "The optical frequencies at Γ are without the shift of the longitudinal modes.", "On a superlattice under 10 Å across the displacements may be off by 5% or more, since it has few of the long waves on which they rest.", "The sums over the modes are given whether or not the crystal survives to each temperature, and leave out anharmonicity and thermal expansion.", "An instability between the calculated wavevectors could be missed, as could a weak one to a uniform strain.", "The Debye temperature is that of a Debye spectrum with the same mean frequency, and can lie far from the usual one, which rests on the sound waves.", "The dispersion's lines are in the reciprocal axes of the conventional cell, and run from Γ up to the wave that doubles the primitive cell. A point with * is interpolated, which is least sure for the lowest branches, and can make a real mode imaginary. At ζ = 0 the longitudinal modes have their shift for that direction. On a superlattice under 10 Å across, a low mode with * can be off by half or more, as one was in our test of HfVGe.", "Wavevectors q are in the reciprocal axes of the conventional cell. After ≡ comes the shortest equivalent one."], "caution": "The crystal's structure or ground state is in some doubt; see the notes after the results.", "structure": {"cell": {"a": 4.34, "b": 17.305, "c": 6.976}, "sites": [["Ba", "4a", 0, 0.1988, 0], ["Ca", "4a", 0, 0.0271, 0.2953], ["Mg", "4a", 0, 0.4078, 0.131], ["P", "4a", 0, 0.1617, 0.5381], ["P", "4a", 0, 0.4469, 0.5028]], "relaxed_in": "r²SCAN+rVV10", "starting_structure": "a calculated one from the Open Quantum Materials Database"}, "values": {"has_imaginary_modes": false, "highest_frequency_cm-1": 377, "optical_frequencies_at_gamma_cm-1": [68, 74, 85, 87, 93, 136, 140, 141, 163, 169, 171, 191, 192, 201, 203, 208, 228, 233, 239, 246, 261, 268, 280, 308, 318, 337, 337], "highest_longitudinal_frequency_at_gamma_cm-1": 377, "frequencies_at_zone_boundary_cm-1": {"q = (1, 0, 1/2) ≡ (0, 1, 1/2)": [48, 48, 62, 62, 89, 89, 117, 117, 132, 132, 164, 164, 175, 175, 182, 182, 196, 196, 220, 220, 227, 227, 248, 248, 301, 301, 326, 326, 337, 337], "q = (1, 0, 0) ≡ (0, 1, 0)": [50, 52, 54, 69, 72, 83, 88, 95, 119, 143, 147, 163, 170, 184, 190, 193, 203, 205, 209, 228, 238, 242, 254, 259, 267, 276, 326, 336, 337, 348], "q = (0, 0, 1/2)": [52, 52, 57, 57, 71, 71, 116, 116, 131, 131, 159, 159, 173, 173, 184, 184, 197, 197, 219, 219, 227, 227, 264, 264, 303, 303, 314, 314, 337, 337], "q = (1/2, 1/2, 1/2)": [54, 54, 86, 86, 95, 95, 128, 128, 134, 134, 170, 170, 182, 182, 199, 199, 210, 210, 229, 229, 256, 256, 263, 263, 270, 270, 315, 315, 326, 326], "q = (1/2, 1/2, 0)": [64, 67, 80, 82, 95, 95, 120, 127, 132, 153, 167, 170, 175, 182, 186, 212, 215, 215, 217, 234, 234, 247, 257, 258, 268, 278, 308, 320, 329, 337]}, "dispersion_cm-1": {"(ζ, 0, 0)": {"ζ = 0": [0, 0, 0, 68, 74, 87, 90, 93, 136, 140, 141, 163, 169, 171, 191, 194, 201, 203, 208, 233, 239, 246, 261, 268, 271, 280, 308, 318, 337, 377], "ζ = 1/2*": [64, 67, 81, 82, 94, 96, 120, 127, 132, 153, 167, 170, 175, 182, 187, 212, 214, 216, 217, 231, 237, 246, 257, 258, 268, 278, 309, 318, 330, 337], "ζ = 1": [50, 52, 54, 69, 72, 83, 88, 95, 119, 143, 147, 163, 170, 184, 190, 193, 203, 205, 209, 228, 238, 242, 254, 259, 267, 276, 326, 336, 337, 348]}, "(0, ζ, 0)": {"ζ = 0": [0, 0, 0, 68, 74, 85, 87, 93, 136, 141, 163, 164, 169, 171, 192, 195, 201, 203, 208, 228, 239, 241, 255, 261, 271, 281, 318, 337, 337, 349], "ζ = 1/2*": [27, 34, 50, 69, 69, 80, 87, 94, 135, 140, 153, 163, 169, 178, 191, 195, 202, 203, 209, 228, 239, 242, 254, 264, 267, 277, 322, 336, 337, 348], "ζ = 1": [50, 52, 54, 69, 72, 83, 88, 95, 119, 143, 147, 163, 170, 184, 190, 193, 203, 205, 209, 228, 238, 242, 254, 259, 267, 276, 326, 336, 337, 348]}, "(0, 0, ζ)": {"ζ = 0": [0, 0, 0, 68, 80, 85, 87, 95, 137, 140, 141, 163, 169, 180, 191, 192, 203, 205, 209, 228, 233, 246, 258, 268, 280, 303, 308, 325, 337, 337], "ζ = 1/4*": [33, 36, 42, 66, 77, 82, 93, 104, 135, 143, 145, 156, 175, 176, 189, 190, 199, 209, 218, 219, 225, 233, 262, 265, 296, 302, 307, 323, 337, 337], "ζ = 1/2": [52, 52, 57, 57, 71, 71, 116, 116, 131, 131, 159, 159, 173, 173, 184, 184, 197, 197, 219, 219, 227, 227, 264, 264, 303, 303, 314, 314, 337, 337]}}, "density_of_states": {"bin_width_cm-1": 20, "percent_of_modes": [0, 1, 5, 6, 9, 2, 7, 5, 8, 8, 9, 9, 7, 7, 2, 6, 4, 4, 0]}, "mean_frequency_cm-1": 191, "mean_frequency_by_element_cm-1": {"Ba": 82, "Ca": 181, "Mg": 249, "P": 221}, "debye_temperature_of_the_mean_frequency_K": 366, "widest_gap_cm-1": 0, "zero_point_energy_meV_per_atom": 35.5, "vibrational_free_energy_meV_per_atom": {"50 K": 35, "100 K": 32, "200 K": 15, "298 K": -13, "600 K": -139, "1000 K": -366}, "vibrational_entropy_J_per_K_mol_atoms": {"50 K": 3.1, "100 K": 10.0, "200 K": 22.3, "298 K": 31.2, "600 K": 47.9, "1000 K": 60.4}, "isochoric_heat_capacity_J_per_K_mol_atoms": {"50 K": 6.1, "100 K": 14.1, "200 K": 21.0, "298 K": 23.0, "600 K": 24.4, "1000 K": 24.8}, "isochoric_specific_heat_at_298_K_J_per_g_K": 0.436, "mean_on_site_force_constant_N_per_m": {"Ba": 63, "Ca": 85, "Mg": 97, "P": 97}, "rms_displacement_along_one_axis_at_298_K_Å": {"Ba": 0.107, "Ca": 0.098, "Mg": 0.097, "P": 0.093}, "rms_displacement_along_one_axis_at_0_K_Å": {"Ba": 0.041, "Ca": 0.052, "Mg": 0.057, "P": 0.053}, "rms_displacement_by_axis_at_298_K_Å": {"Ba": {"a": 0.099, "b": 0.095, "c": 0.124}, "Ca": {"a": 0.096, "b": 0.108, "c": 0.088}, "Mg": {"a": 0.088, "b": 0.093, "c": 0.109}, "P": {"a": 0.084, "b": 0.091, "c": 0.103}}}, "ground_state": {"method": "r²SCAN+rVV10", "program": "our DFT code", "energy_above_hull_meV_per_atom": 0, "magnetic_order": "none"}, "repeats": [{"of": "harmonic phonons", "report": ["VASP repeated the harmonic phonons with r²SCAN+rVV10, on our DFT code's structure, at all its wavevectors. The Born charges and ε∞ are our DFT code's.", "Stability of the harmonic phonons in r²SCAN+rVV10: no mode is imaginary at the wavevectors that were calculated, and the interpolation finds none between them, though it can miss a weak instability to a uniform strain.", "At Γ the optical modes are at 68, 74, 85, 87, 93, 136, 140, 141, 162, 169, 171, 191, 192, 201, 203, 208, 227, 233, 239, 245, 261, 268, 279, 307, 318, 336 and 336 cm⁻¹. That is without the field of a longitudinal wave, with which the highest is 377 cm⁻¹. No mode elsewhere is higher.", "On the zone's boundary, where a wave doubles the cell, the lowest mode at each point is 48 cm⁻¹ at q = (1, 0, 1/2) ≡ (0, 1, 1/2), 50 cm⁻¹ at q = (1, 0, 0) ≡ (0, 1, 0), 52 cm⁻¹ at q = (0, 0, 1/2), 54 cm⁻¹ at q = (1/2, 1/2, 1/2) and 64 cm⁻¹ at q = (1/2, 1/2, 0). The softest has 81% of its kinetic energy on Ba. Ba moves furthest. Here q is in the reciprocal axes of the conventional cell. After ≡ comes the shortest equivalent wavevector.", "The spectrum has no gap wider than 6 cm⁻¹.", "The mean frequency is 191 cm⁻¹. By element it is 82 for Ba, 180 for Ca, 248 for Mg and 221 for P. At 298 K the root-mean-square displacement along one axis, averaged over all directions, is 0.107 Å for Ba, 0.098 Å for Ca, 0.097 Å for Mg and 0.093 Å for P. On a superlattice under 10 Å across they may be off by 5% or more, since it has few of the long waves on which they rest.", "The zero-point energy is 35.5 meV per atom, and the vibrational free energy, with it, is −13 meV per atom at 298 K, −139 at 600 K and −366 at 1000 K. At 298 K the entropy is 31.2 and the heat capacity at constant volume 23.0 J/(K·mol of atoms), which is 92% of 3R. These leave out anharmonicity and thermal expansion.", "For this check both codes moved the atoms by about 0.025 Å, and not the first run's 0.003, so our test by energy that the electrons kept their state is looser. VASP's energy at rest isn't tested, since the codes' energies can't be compared.", "VASP repeated the forces on our DFT code's structure."], "run_times": {"this_calculation": ["Our DFT code, r²SCAN+rVV10 single point, 80 runs: from 10 s (10 atoms, 128 k-points) to 23 s (20 atoms, 64 k-points) on 16 vCPUs (AMD EPYC), summing to 22 min.", "phonopy, phonon spectrum and thermal properties from given force constants (10 atoms): 3 s on 4 vCPUs (AMD EPYC)."]}}], "notes_on_the_results": {"notes": ["The zone's boundary is listed only where a wave doubles the cell. The softest mode there has 81% of its kinetic energy on Ba. Ba moves furthest.", "The spectrum has no gap wider than 6 cm⁻¹.", "The remaining notes are on the crystal's structure and ground state.", "At its size, the gap in r²SCAN+rVV10 is typically 20 to 40% too narrow, by our tests, and can be under half the real one."]}, "run_times": {"this_property": ["Our DFT code, r²SCAN+rVV10 single point, 81 runs: from 9 s (10 atoms, 128 k-points) to 24 s (20 atoms, 64 k-points) on 16 vCPUs (AMD EPYC), summing to 22 min.", "Our DFT code, r²SCAN DFPT permittivity and Born charges with their ground state (10 atoms, 120 k-points, further k-points of its own for the field's response): 31 s on 16 vCPUs (AMD EPYC).", "phonopy, phonon spectrum and thermal properties from given force constants (10 atoms): 4 s on 4 vCPUs (AMD EPYC).", "phonopy, phonon density of states from given force constants (10 atoms): 3 s on 4 vCPUs (AMD EPYC).", "phonopy, phonon dispersion from given force constants (10 atoms): 2 s on 4 vCPUs (AMD EPYC).", "Together these used 6.0 vCPU-hours."]}}